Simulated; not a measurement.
{"formula": "Pd3Pt4Au2", "space_group": "P3m1", "property": "magnetic ground state among collinear orders", "method": {"name": "r²SCAN", "program": "dft", "known_error": "On metals with no moment on V to Ni or in an f shell in our tests, it told rightly whether a magnet has a net moment or is an antiferromagnet in 4 of 7, gave moments to 7 of 18 that have no magnetic order, and made weak magnets' moments several times too large. Its competing phases and elements may have used any of our builds. Put on one zero, their energies agreed within 0.13 meV per atom in nine of ten, but about one magnetic run in fifty ended in another state."}, "notes": ["The moments are spins alone, and a site's is that within a sphere whose radius is about 0.4 of its atom's shortest bond.", "A label such as Pd1 counts that element's sites, in the structure's order.", "The values with spin–orbit coupling rest on a further run, with no atom moved and the spins started along c. All the others leave it out."], "caution": "Some of these results are doubtful; see the notes after them.", "structure": {"cell": {"a": 2.757, "c": 21.663}, "sites": [["Pd", "1a", 0, 0, 0], ["Pd", "1a", 0, 0, 0.3442], ["Pd", "1b", "1/3", "2/3", 0.6676], ["Pt", "1a", 0, 0, 0.5605], ["Pt", "1a", 0, 0, 0.7754], ["Pt", "1b", "1/3", "2/3", 0.2369], ["Pt", "1b", "1/3", "2/3", 0.4514], ["Au", "1b", "1/3", "2/3", 0.1106], ["Au", "1b", "1/3", "2/3", 0.8895]], "relaxed_in": "r²SCAN", "starting_structure": "a calculated one from the Alexandria database"}, "values": {"magnetic_order": "ferromagnetic", "kind_of_order_is_decided_in_this_method": false, "net_moment_μB_per_formula_unit": 1.39, "magnetisation_T": 0.11, "site_moments_μB": {"Pd1": 0.04, "Pd2": 0.37, "Pd3": 0.37, "Pt1": 0.21, "Pt2": 0.09, "Pt3": 0.11, "Pt4": 0.22}, "spin_polarisation_at_fermi_level_percent": -21, "with_spin_orbit": {"sizes_of_spin_moments_μB": {"Pd": {"from": 0.01, "to": 0.26}, "Pt": {"from": 0.06, "to": 0.16}}, "net_spin_moment_μB_per_formula_unit": 0.96}, "without_it_on_the_same_k_points": {"sizes_of_spin_moments_μB": {"Pd": {"from": 0.04, "to": 0.38}, "Pt": {"from": 0.08, "to": 0.28}}, "net_spin_moment_μB_per_formula_unit": 1.54}, "list_of_orders": [{"order": "spins opposed in all of the Pd2–Pd3 pairs at 7.17 Å (0.1 μB on Pt)", "energy_meV_per_magnetic_atom": -2.1}, {"order": "another order (0.1 μB on Pt)", "energy_meV_per_magnetic_atom": -0.1}, {"order": "parallel spins", "energy_meV_per_magnetic_atom": 0}]}, "ground_state": {"method": "r²SCAN", "program": "dft", "energy_above_hull_meV_per_atom": 98}, "notes_on_the_results": {"notes": ["By their coarse meshes of k-points, the list's energies can be several meV off.", "The polarisation is averaged over about 0.1 eV, and is negative since it favours the minority spin.", "The magnetic order is undecided, since the lowest states are too close to rank with confidence. One of them has opposed spins and no net moment, and the values are for another. DFT often gives a metal weak moments that the real one lacks, so this one's may not be real.", "No state is clearly lower than this one, of those found from 41 collinear starts. The list's distances and energies, per magnetic atom, are from rougher runs with fewer k-points, on the structure relaxed from parallel spins. With the two compared states relaxed and with the full k-points, the best other state lies 0.1 meV per magnetic atom lower. That is so slight that parallel spins are shown by convention. The list leaves out further states, from +1.4 up. The atoms that count as magnetic here are 2/3 of the Pd and half of the Pt."]}}